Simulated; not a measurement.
{"formula": "Pd2Cu2Au3", "space_group": "C2/m", "property": "Mössbauer parameters", "of": {"nucleus": "197Au"}, "method": {"name": "r²SCAN", "program": "dft", "known_error": "Those of linear gold(I) were 11 to 38% too small, and those of square-planar gold(III) up to 1.9 mm/s off, most of all where the measured one is near zero."}, "notes": ["Spin–orbit coupling is left out, which can move the gradients at and beside Au. In our tests it moved some heavy elements' by next to nothing, and Bi's in Bi₂Se₃ by over half."], "structure": {"cell": {"a": 8.701, "b": 3.933, "c": 6.271, "beta": 99.06}, "sites": [["Pd", "4i", 0.4216, 0, 0.2702], ["Cu", "4i", 0.2855, 0, 0.8605], ["Au", "2a", 0, 0, 0], ["Au", "4i", 0.1427, 0, 0.4287]], "relaxed_in": "r²SCAN", "starting_structure": "a calculated one from the Alexandria database"}, "values": {"sites": {"Au1": {"isomer_shift_mm_per_s": null, "quadrupole_splitting_mm_per_s": 0.97, "Vzz_1e21_V_per_m2": 9.14, "asymmetry": 0.16, "Vzz_axis": "at 83° to its shortest bond (to Pd)"}, "Au2": {"isomer_shift_mm_per_s": null, "quadrupole_splitting_mm_per_s": -0.46, "Vzz_1e21_V_per_m2": -4.27, "asymmetry": 0.17, "Vzz_axis": "at 29° to its shortest bond (to Pd)"}}}, "ground_state": {"method": "r²SCAN", "program": "dft", "energy_above_hull_meV_per_atom": 23, "magnetic_order": "none"}, "notes_on_the_results": {"notes": ["The parameters are for atoms at rest. Velocities are for the γ ray of 77.3 keV. The splitting has the sign of eQVzz, for the ground level's tabulated quadrupole moment Q of +547 mb (Stone, IAEA, INDC(NDS)-0833, 2021). A site's number counts its element's sites in the structure's order.", "At Au1 the isomer shift comes out as +1.31 mm/s.", "At Au2 the isomer shift comes out as +0.76 mm/s.", "By Löwdin's projections in the DFT code, Au1's d orbitals hold 9.74 electrons, and dxy + dx²−y² − (dxz + dyz)/2 − dz² is 0.00, with z along the axis of Vzz; Au2's d orbitals hold 9.74 electrons, and dxy + dx²−y² − (dxz + dyz)/2 − dz² is +0.01, with z along the axis of Vzz. These counts move charge from anions to cations, so they compare only between sites with like neighbours, and to about 0.03 electron. A positive imbalance makes Vzz more positive, but uneven p orbitals, which aren't counted, often outweigh it.", "The isomer shift is against a source in Pt, from the density at the nucleus by a straight line that is fitted to the measured shifts of 12 sites. It misses those by nearly a fifth of their range, so the shift isn't given as a value."]}, "run_times": {"this_property": ["r²SCAN single point with electric field gradients (7 atoms, 4,032 k-points): 3.4 min on 16 vCPUs (Intel Xeon).", "r²SCAN single point with electric field gradients on a coarser k-mesh as a check (7 atoms, 1,920 k-points): 2.1 min on 4 vCPUs (Intel Xeon).", "r²SCAN single point (7 atoms, 864 k-points): 18 s on 16 vCPUs (AMD EPYC).", "Together these used 68 vCPU-minutes."]}}